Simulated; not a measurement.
{"what": "the O 1s and Si 2p XPS lines at a defect", "defect": "a vacancy of O", "passivant": "H", "place": "5.7 Å into the amorphous SiO₂ from interface 1, amorphous InGaZnO₄ under amorphous SiO₂", "stack": "amorphous SiO₂ on amorphous InGaZnO₄ (model 2)", "series": ["XPS lines: H at the O vacancy of amorphous SiO₂ in a stack of amorphous SiO₂ on amorphous InGaZnO₄ (model 2), by its depth at interface 1, amorphous InGaZnO₄ under amorphous SiO₂"], "model": "The clean cell has 245 atoms and is 11.0 × 11.0 Å in the plane. It repeats 14 Å of amorphous InGaZnO₄ and 13 Å of amorphous SiO₂, with no vacuum. The periodic stack has 14 Å of amorphous InGaZnO₄ and 13 Å of amorphous SiO₂, with two abrupt interfaces and no hydrogen. Both glasses were melted and quenched together, with walls to keep their cations from mixing, on the learned potential NEP89, and then annealed on the learned potential PET-MAD, while a restraint kept the layers from polarising along the normal. This one was chosen from 8 that r²SCAN relaxed, by their energies, gaps, built-in fields and odd coordinations. r²SCAN aged it by keeping whichever of 280 local disturbances lowered it, and relaxed its atoms and its period at a fixed area. It is one model of many possible local structures.", "method": "XPS binding energies by ΔSCF in VASP 6.6.1, with plane waves to 420 eV and PAW potentials, in the screened hybrid HSE06, the meta-GGA r²SCAN and the GGA PBEsol, each self-consistent. A binding energy is the total energy with one core electron taken from one atom, less the ground state's, with the atoms held. The valence electrons relax about the hole. The hole is spherical and has no spin, and the other core electrons are frozen, so there are no multiplets, spin–orbit splittings, satellites or widths. The structures were relaxed beforehand in our DFT code's HSE06. The runs have the one k-point (¼, ¼, ¼). The electron leaves the cell, and the hole's periodic images are removed by this study's own solution of Komsa and Pasquarello's model, with the layers' calculated optical permittivities. That leaves a lone hole at its nearest interface, with the thick layer on each side going on for ever, and with any layer of under 8.5 Å between them as it is. No layer has free carriers. The defect has the lowest form that a search found near its site, from starts that were built by rule or proposed by learned potentials. It's named as it was built, and its bonds show what it became. Only a few of the added and near atoms have a hole. Most near ones were picked for a bond to an added atom or for the largest change of their potential in our DFT code, so they aren't typical. Each charge has the spin that a search for lower electronic states found in our DFT code, and keeps it with the hole. Of the charges that stayed at the defect, those given are up to three that HSE06 has lowest as the Fermi level crosses the upper half of the gap of amorphous InGaZnO₄, with the one at its top, and the neutral one of a bare O vacancy. None under −4 was tried, and those over +4 only for some impurities and added protons. The defect's own images are removed by that model too, with static permittivities, and its cell is lined up with the clean stack at the far atoms. The PAW files are Ga_d, H, In_d, O, Si_GW and Zn. VASP's warning from BRMIX comes once, as a charged cell's run starts from neutral atoms' densities, and is harmless there. Where mixing didn't settle, a run went on by direct minimisation, and any error from FEXCP is that first try's.", "known_errors": "Against measurements, this study's HSE06 values (r²SCAN's at metals) were off on average by 0.32 eV (28.4%) in 55 shifts of atoms at interfaces or defects (with the right sign in 50 of the 51 of 0.3 eV or more), 0.33 eV (12.1%) in 16 shifts between layers (with the right sign in 16 of the 16 of 0.3 eV or more) and 0.42 eV (42% of a typical shift of 1 eV) in 38 lines counted from another element's or from a metal's Fermi level. Our marks are 25% with nine right signs in ten for each of the first two groups, and 0.5 eV for the third. By those, the first misses. Without GeO₂'s values, whose miss led us to change Ge's PAW file, the first group was 0.29 eV (26.6%) off, and the first misses. 49 more measured values have no calculated one. A measured peak's assignment to a bonding is itself often inferred, and some were measured on another shell, as Ga's and Ge's 3d. Of the shifts in the first two groups, O's 12 were 0.50 eV (32.1%) off; Si's 36 were 0.20 eV (10.8%) off. As a test of the frozen core, HSE06's shifts between gas molecules were set against all-electron ΔSCF in PySCF: O 1s was, on average over 15 shifts, 0.02 eV (1%) off; Si 2p was, on average over 5 shifts, 0.26 eV (12%) too large. In r²SCAN, a cell of twice the area moved six shifts in three clean stacks by up to 0.04 eV (4% of a shift of 1 eV), and a 4 × 4 mesh of k-points by up to 0.01. A shift between two layers includes this model's interface dipole. Its error can only be judged from the band offsets, which have the functional's own error too. In our DFT code's HSE06 its barrier for holes from amorphous InGaZnO₄ into amorphous SiO₂, as a mean over its interfaces, is 0.48 eV (30%) under one laboratory's measurement. Over this study's defects the size checks average 0.02, 0.03 and 0.07 eV at charges 0, ±1 and ±2 (about 9, 3 and 6% of the initial-state changes), though far-reaching forms have none. At ±3 and ±4, where few have one, the correction for the defect's images averages 0.4 eV (25%). No higher charge has one, so those are the least sure. ", "notes": ["With the defect in charge +3, the passivant has left the vacancy's neighbours, and bonds only to O203; O203 lies 1.4 Å from its own site in the clean stack; Si152 lies 1.3 Å from its own site in the clean stack; 4 bonds beyond the defect's own atoms have formed or broken, so the changes include a rearrangement of the stack.", "A hole and its periodic images can pull an empty level under the filled ones, and the lowest state then has electrons in that level, which sudden photoemission need not put there. Where that happened or was likely, or the run didn't settle, the value is instead that of the state which direct minimisation reaches from the ground state's orbitals, with no empty bands, of which VASP warns. That is so in PBEsol for Si152 in charge +3, and in r²SCAN and PBEsol for Si170 in charge +1 and Si152 in charge +1."], "conventions": "A shift is positive where the binding energy is higher, and counts from a layer's mean line in the clean stack: O 1s from that of the amorphous InGaZnO₄ and Si 2p from that of the amorphous SiO₂. A mean line is that of the layer's regular inner atoms, with their mean initial state and the mean screening of up to three of them. A shift's initial-state part is that of the core's Kohn–Sham level in the ground state, and its final-state part is the rest, which comes from how the hole is screened. Each binding energy is calculated as a difference from the same line in a gas, and put on an absolute scale by the measured O 1s at 539.9 eV in H₂O (as given in Huang, J. Chem. Theory Comput., 20, 7990, 2024) and Si 2p at 107.3 eV in SiH₄ (as given in Ozaki, arXiv:1607.05544, 2016). A shift uses no measured value. The valence edge of amorphous InGaZnO₄ is its bulk's, at the layer's middle in the clean stack, in each functional's own bands, and a crystal's includes spin–orbit coupling. Its distance from this cell's last filled level is our DFT code's, with r²SCAN's for PBEsol. A measurement from the Fermi level is higher by that level's height over the edge. An IAO charge is an atom's charge in our DFT code's intrinsic atomic orbitals, in HSE06, without the hole. Atoms keep their numbers in the clean stack. A depth counts from the plane that divides two layers, which an interface's own atoms can lie on either side of. Interface 1 is amorphous InGaZnO₄ under amorphous SiO₂. Interface 2 is amorphous InGaZnO₄ over amorphous SiO₂. Added atoms follow the last. A change is an atom's binding energy with the defect, less its own in the clean stack. Places in Å count from the defect's centre, with z across the layers. In the model of the images the defect is three Gaussian charges of either sign, at that centre and 4 Å above and below it, which add up to its own and are fitted to the far atoms' levels.", "mean_lines_of_the_clean_stack": [{"line": "O 1s", "layer": "amorphous InGaZnO₄", "inner_atoms": 46, "of_which_a_hole_counts_in_the_mean": 3, "shift_eV": "the zero", "O 1s binding energy from the valence edge of amorphous InGaZnO₄, eV": {"HSE06": 527.93, "r²SCAN": 528.75, "PBEsol": 529.07}, "standard_deviation_of_their_initial_state_shifts_in_PBEsol_eV": 0.33, "slope_of_the_layer's_initial_state_shifts_along_z_in_PBEsol_eV_per_nm": -0.07, "part of the line that is screening by the other layers, in the continuum model, eV": 0.04}, {"line": "Si 2p", "layer": "amorphous SiO₂", "inner_atoms": 18, "of_which_a_hole_counts_in_the_mean": 3, "shift_eV": "the zero", "Si 2p binding energy from the valence edge of amorphous InGaZnO₄, eV": {"HSE06": 100.71, "r²SCAN": 101.47, "PBEsol": 101.47}, "standard_deviation_of_their_initial_state_shifts_in_PBEsol_eV": 0.28, "slope_of_the_layer's_initial_state_shifts_along_z_in_PBEsol_eV_per_nm": -0.48, "part of the line that is screening by the other layers, in the continuum model, eV": -0.09}, {"line": "O 1s", "layer": "amorphous SiO₂", "inner_atoms": 34, "of_which_a_hole_counts_in_the_mean": 3, "shift_eV": {"HSE06": 1.82, "r²SCAN": 1.83, "PBEsol": 1.73}, "O 1s binding energy from the valence edge of amorphous InGaZnO₄, eV": {"HSE06": 529.75, "r²SCAN": 530.58, "PBEsol": 530.8}, "standard_deviation_of_their_initial_state_shifts_in_PBEsol_eV": 0.21, "slope_of_the_layer's_initial_state_shifts_along_z_in_PBEsol_eV_per_nm": -0.48, "part of the line that is screening by the other layers, in the continuum model, eV": -0.09}], "the_same_atoms_in_the_clean_stack": [{"atom": "O203", "place": "5.2 Å into the amorphous SiO₂ from interface 1", "bonds_angstrom": {"Si172": 1.641, "Si167": 1.659}, "bond_angles_degrees": [115], "iao_charge": -0.91, "O 1s shift, eV": {"HSE06": 1.79, "r²SCAN": 1.79, "PBEsol": 1.67}, "parts_of_PBEsol's_shift_eV": {"initial_state": -0.05, "final_state": 1.72}}, {"atom": "Si170", "place": "5.2 Å into the amorphous SiO₂ from interface 1", "bonds_angstrom": {"O130": 1.604, "O194": 1.604, "O97": 1.61, "O118": 1.615}, "iao_charge": 1.85, "Si 2p shift, eV": {"HSE06": 0.01, "r²SCAN": 0.01, "PBEsol": 0.0}, "parts_of_PBEsol's_shift_eV": {"initial_state": -0.01, "final_state": 0.01}}, {"atom": "Si152", "place": "5.7 Å into the amorphous SiO₂ from interface 1", "bonds_angstrom": {"O130": 1.609, "O95": 1.626, "O213": 1.627, "O220": 1.629}, "iao_charge": 1.85, "Si 2p shift, eV": {"HSE06": 0.25, "r²SCAN": 0.25, "PBEsol": 0.24}, "parts_of_PBEsol's_shift_eV": {"initial_state": 0.24, "final_state": 0.0}}], "with_the_defect": [{"charge": "+3", "net_spin_moment_mu_B": 0, "Fermi levels at which our DFT code's HSE06 has it lowest of the charges that stayed at the defect, in eV over the valence edge of amorphous InGaZnO₄ where that layer comes nearest, in a gap of 2.62 eV": [0.0, 1.79], "place": "4.6 Å into the amorphous SiO₂ from interface 1", "new_bonds_angstrom": {"In36–O192": 2.29, "O91–Si170": 1.78, "Si152–O237": 1.77, "Si167–O196": 1.71, "O203–H246": 0.97}, "broken_bonds_angstrom": {"In34–O192": 3.11, "Si167–O203": 3.82}, "atoms_with_a_hole": [{"atom": "O203", "which": "bonded to the added H", "place": "4.2 Å into the amorphous SiO₂ from interface 1", "bonds_angstrom": {"H246": 0.972, "Si172": 1.578}, "bond_angles_degrees": [128], "iao_charge": -0.83, "O 1s shift, eV": {"HSE06": 3.76, "r²SCAN": 3.74, "PBEsol": 3.52}, "parts_of_PBEsol's_shift_eV": {"initial_state": 1.55, "final_state": 1.97}, "change_eV": {"HSE06": 1.97, "r²SCAN": 1.96, "PBEsol": 1.84}, "parts_of_PBEsol's_change_eV": {"initial_state": 1.6, "final_state": 0.24}}, {"atom": "Si170", "which": "2.7 Å from the defect's centre", "place": "5.1 Å into the amorphous SiO₂ from interface 1", "bonds_angstrom": {"O118": 1.572, "O194": 1.589, "O97": 1.639, "O91": 1.775}, "iao_charge": 1.85, "Si 2p shift, eV": {"HSE06": 2.47, "r²SCAN": 2.4, "PBEsol": 2.3}, "parts_of_PBEsol's_shift_eV": {"initial_state": 2.44, "final_state": -0.14}, "change_eV": {"HSE06": 2.46, "r²SCAN": 2.39, "PBEsol": 2.3}, "parts_of_PBEsol's_change_eV": {"initial_state": 2.45, "final_state": -0.15}}, {"atom": "Si152", "which": "3.1 Å from the defect's centre", "place": "5.5 Å into the amorphous SiO₂ from interface 1", "bonds_angstrom": {"O220": 1.585, "O213": 1.609, "O95": 1.632, "O237": 1.767}, "iao_charge": 1.87, "Si 2p shift, eV": {"HSE06": 2.95, "r²SCAN": 2.86, "PBEsol": 2.8}, "parts_of_PBEsol's_shift_eV": {"initial_state": 2.97, "final_state": -0.17}, "change_eV": {"HSE06": 2.7, "r²SCAN": 2.61, "PBEsol": 2.55}, "parts_of_PBEsol's_change_eV": {"initial_state": 2.73, "final_state": -0.18}}], "near_atoms_angstrom": {"O203": [-0.5, 0.82, -0.33], "H246": [-1.0, 0.82, -1.17], "Si172": [0.31, 2.0, 0.32], "O91": [1.59, 1.15, 1.17], "O95": [-0.48, -2.22, -0.45], "O118": [2.29, -0.49, -0.93], "Si170": [2.69, -0.1, 0.54], "O213": [-1.68, -1.64, 1.95], "Si152": [-1.15, -2.77, 0.93], "O128": [1.21, 0.75, -2.87], "O140": [1.13, 3.05, -0.59], "O194": [2.76, -1.36, 1.5], "O205": [-1.98, 0.8, -2.71], "O210": [-2.61, -1.53, -2.02], "O104": [-2.32, 3.18, -1.81], "Si174": [-3.03, -0.37, -3.1], "Si149": [-1.9, 2.38, -3.16], "O87": [-0.34, 2.75, -3.43], "Si145": [3.35, -2.88, 1.61]}, "PBEsol's initial-state changes of the near atoms' lines, with no hole, eV": {"O203 1s": 1.6, "Si172 2p": 2.0, "O91 1s": 4.07, "O95 1s": 2.17, "O118 1s": 1.73, "Si170 2p": 2.45, "O213 1s": 2.75, "Si152 2p": 2.73, "O128 1s": 0.81, "O140 1s": 1.49, "O194 1s": 2.21, "O205 1s": 1.3, "O210 1s": 1.8, "O104 1s": 0.92, "Si174 2p": 1.13, "Si149 2p": 0.68, "O87 1s": 0.4, "Si145 2p": 1.78}}, {"charge": "+1", "net_spin_moment_mu_B": 0, "Fermi levels at which our DFT code's HSE06 has it lowest of the charges that stayed at the defect, in eV over the valence edge of amorphous InGaZnO₄ where that layer comes nearest, in a gap of 2.62 eV": [1.8, 2.62], "place": "5.7 Å into the amorphous SiO₂ from interface 1", "new_bonds_angstrom": {"Si152–H246": 1.64, "Si170–H246": 1.61}, "atoms_with_a_hole": [{"atom": "O203", "which": "3.2 Å from the defect's centre", "place": "5.2 Å into the amorphous SiO₂ from interface 1", "bonds_angstrom": {"Si172": 1.644, "Si167": 1.654}, "bond_angles_degrees": [113], "iao_charge": -0.91, "O 1s shift, eV": {"HSE06": 2.6, "r²SCAN": 2.58, "PBEsol": 2.45}, "parts_of_PBEsol's_shift_eV": {"initial_state": 0.74, "final_state": 1.71}, "change_eV": {"HSE06": 0.81, "r²SCAN": 0.79, "PBEsol": 0.77}, "parts_of_PBEsol's_change_eV": {"initial_state": 0.79, "final_state": -0.02}}, {"atom": "Si170", "which": "bonded to the added H", "place": "5.1 Å into the amorphous SiO₂ from interface 1", "bonds_angstrom": {"O194": 1.577, "O118": 1.581, "O97": 1.582, "H246": 1.614}, "iao_charge": 1.78, "Si 2p shift, eV": {"HSE06": 1.51, "r²SCAN": 1.46, "PBEsol": 1.38}, "parts_of_PBEsol's_shift_eV": {"initial_state": 1.7, "final_state": -0.32}, "change_eV": {"HSE06": 1.5, "r²SCAN": 1.45, "PBEsol": 1.38}, "parts_of_PBEsol's_change_eV": {"initial_state": 1.71, "final_state": -0.33}}, {"atom": "Si152", "which": "bonded to the added H", "place": "5.7 Å into the amorphous SiO₂ from interface 1", "bonds_angstrom": {"O95": 1.588, "O220": 1.59, "O213": 1.594, "H246": 1.642}, "iao_charge": 1.8, "Si 2p shift, eV": {"HSE06": 1.84, "r²SCAN": 1.79, "PBEsol": 1.7}, "parts_of_PBEsol's_shift_eV": {"initial_state": 2.02, "final_state": -0.32}, "change_eV": {"HSE06": 1.59, "r²SCAN": 1.54, "PBEsol": 1.45}, "parts_of_PBEsol's_change_eV": {"initial_state": 1.78, "final_state": -0.33}}], "near_atoms_angstrom": {"H246": [-0.03, 0.03, -0.08], "Si170": [1.48, 0.33, -0.55], "Si152": [-1.25, -1.07, -0.01], "O213": [-2.2, -0.07, 0.81], "O194": [2.22, -0.63, 0.46], "O118": [1.33, -0.13, -2.06], "O95": [-1.53, -1.36, -1.54], "O220": [-0.73, -2.34, 0.8], "O97": [1.88, 1.83, -0.27], "O91": [-0.11, 2.87, 0.87], "O203": [-2.21, 2.21, -0.44], "Si167": [-2.75, 1.47, 0.94], "Si169": [1.48, 3.01, 0.81], "Si145": [2.71, -2.18, 0.5], "Si172": [-1.22, 3.49, -0.15], "O235": [1.7, -3.04, 1.4], "Si171": [0.26, -3.65, 0.98], "O182": [2.57, -2.72, -1.02], "Si151": [1.38, 0.2, -3.66]}, "PBEsol's initial-state changes of the near atoms' lines, with no hole, eV": {"Si170 2p": 1.71, "Si152 2p": 1.78, "O213 1s": 1.56, "O194 1s": 1.56, "O118 1s": 1.37, "O95 1s": 1.41, "O220 1s": 1.56, "O97 1s": 1.43, "O91 1s": 0.87, "O203 1s": 0.79, "Si167 2p": 0.9, "Si169 2p": 0.91, "Si145 2p": 0.92, "Si172 2p": 0.73, "O235 1s": 0.84, "Si171 2p": 0.9, "O182 1s": 0.71, "Si151 2p": 0.65}}], "agreement_of_the_functionals_on_the_changes": {"margin": 0.1, "all methods": {"on_each_atom's_sign": {"agree": 6, "disagree": 0}, "on_each_pair's_order": {"agree": 14, "disagree": 0, "too_close_to_tell": 1}}, "r²SCAN against HSE06": {"on_each_atom's_sign": {"agree": 6, "disagree": 0}, "on_each_pair's_order": {"agree": 14, "disagree": 0, "too_close_to_tell": 1}, "mean_difference": -0.0483, "mean_absolute_difference_as_percent_of_the_mean_size": 2.6, "mean_absolute_difference_in_changes_between_atoms_as_percent_of_their_mean_size": 4.3}, "PBEsol against HSE06": {"on_each_atom's_sign": {"agree": 6, "disagree": 0}, "on_each_pair's_order": {"agree": 14, "disagree": 0, "too_close_to_tell": 1}, "mean_difference": -0.123, "mean_absolute_difference_as_percent_of_the_mean_size": 6.7, "mean_absolute_difference_in_changes_between_atoms_as_percent_of_their_mean_size": 5.5}}, "median minutes for one hole on 32 CPUs, with each functional starting from the last one's orbitals": {"PBEsol": 5.5, "r²SCAN": 6.1, "HSE06": 68.4}, "run_times": ["single points of the ground state in VASP, in PBEsol, then r²SCAN, then HSE06, 3 runs (245 atoms): 4,567 to 5,554 s each on 32 vCPUs (AMD EPYC, Intel Xeon).", "single points with a core hole in VASP, in PBEsol, then r²SCAN, then HSE06, 18 runs (245 atoms): 3,062 to 6,818 s each on 32 vCPUs (AMD EPYC, Intel Xeon).", "single points with a core hole and no empty bands in VASP, from PBEsol's ground state, in PBEsol (245 atoms): 512 s on 32 vCPUs (AMD EPYC).", "single points with a core hole in VASP, in PBEsol, then r²SCAN, 2 runs (245 atoms): 1,725 to 2,390 s each on 32 vCPUs (AMD EPYC).", "single points with a core hole and no empty bands in VASP, from PBEsol's ground state, in PBEsol, then r²SCAN, 2 runs (245 atoms): 861 to 1,100 s each on 32 vCPUs (AMD EPYC)."]}